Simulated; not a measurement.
{"series": "Steps on W(110)", "what_changes": "the step's direction", "about": "These values are gathered from the members' own records, and the series may have further members that aren't given here. A pair of members is compared in the methods that have both. The methods disagree on it if two put it in opposite orders, each by more than any stated margin, and it's otherwise too close to tell if one is within that margin. Signs are counted likewise. A percentage is null where the mean size is within the margin. Agreement between methods doesn't show that they're right.", "quantities": [{"quantity": "the step's energy with the widest terraces calculated, in meV/Å", "methods_and_checks": ["Single points in VASP on PBEsol's structures, each stretched to the method's own bulk lattice, at 0 K and with no reconstruction. The slabs are about 18 Å thick, with 0.3 eV of smearing. The method missed our check against eight measured ratios of step energies, with a median error of 14% in r²SCAN+rVV10."], "members": [{"member": "the step along [001]", "r²SCAN+rVV10": 319.4, "PBEsol": 296.9, "RPBE": 267.7, "LDA": 298.8}, {"member": "the step along [1-10]", "r²SCAN+rVV10": 252.1, "PBEsol": 238.6, "RPBE": 207.5, "LDA": 239.7}, {"member": "the step along [1-11]", "r²SCAN+rVV10": 219.7, "PBEsol": 209.1, "RPBE": 179.7, "LDA": 211.4}], "agreement": {"margin": 3.0, "all methods": {"on_each_member's_sign": {"agree": 3, "disagree": 0}, "on_each_pair's_order": {"agree": 3, "disagree": 0}}, "PBEsol against r²SCAN+rVV10": {"on_each_member's_sign": {"agree": 3, "disagree": 0}, "on_each_pair's_order": {"agree": 3, "disagree": 0}, "mean_difference": -15.5, "mean_absolute_difference_as_percent_of_the_mean_size": 5.9, "mean_absolute_difference_in_changes_between_members_as_percent_of_their_mean_size": 11.9}, "RPBE against r²SCAN+rVV10": {"on_each_member's_sign": {"agree": 3, "disagree": 0}, "on_each_pair's_order": {"agree": 3, "disagree": 0}, "mean_difference": -45.4, "mean_absolute_difference_as_percent_of_the_mean_size": 17.2, "mean_absolute_difference_in_changes_between_members_as_percent_of_their_mean_size": 11.7}, "LDA against r²SCAN+rVV10": {"on_each_member's_sign": {"agree": 3, "disagree": 0}, "on_each_pair's_order": {"agree": 3, "disagree": 0}, "mean_difference": -13.8, "mean_absolute_difference_as_percent_of_the_mean_size": 5.2, "mean_absolute_difference_in_changes_between_members_as_percent_of_their_mean_size": 12.3}}}]}